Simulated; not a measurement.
{"title": "CH₄(g) → CH₃* + H*, at an adatom and the nearest rest atom (bare Ga and bare N) on GaN(000-1)-2×2 with Ga adatoms", "sort": "dissociative adsorption", "process": "epitaxy on GaN from the vapour, or its doping, pretreatment or contamination", "equation": "CH₄(g) → CH₃* + H*", "surface": "GaN(000-1)-2×2 with Ga adatoms: the face that ends in N, with one adatom over a hollow and one rest atom in each 2×2 unit. It is clean. The site is an adatom and the nearest rest atom (Ga and N), which are bare. In the equation, * marks a group on the surface.", "molecules": ["methane"], "series": [{"series": "dissociative adsorption, as the face changes (reaction: CH₄(g) → CH₃* + H*; crystal: GaN; cover of the other sites: none)", "what_changes": "the face", "here": "(000-1)-2×2 with metal adatoms, at an adatom and the nearest rest atom (bare Ga and bare N)"}, {"series": "dissociative adsorption, as the reaction changes (crystal: GaN; face: (000-1)-2×2 with metal adatoms; cover of the other sites: none; at an adatom and the nearest rest atom (bare Ga and bare N))", "what_changes": "the reaction", "here": "CH₄(g) → CH₃* + H*"}, {"series": "dissociative adsorption, as the crystal changes (reaction: CH₄(g) → CH₃* + H*; face: (000-1)-2×2 with metal adatoms; cover of the other sites: none; site: an adatom and the nearest rest atom)", "what_changes": "the crystal", "here": "GaN, at an adatom and the nearest rest atom (bare Ga and bare N)"}], "method": {"slab": "The slab has 8 atomic layers, and was built at the bulk's r²SCAN+rVV10 lattice constants. Its lowest two layers are held, as is the underside's ending of H on three dangling bonds in four and NH₃ on the fourth. The top's reconstruction and cover were chosen, and weren't tested against others. For this record DFT relaxed all but the 45 held atoms of the slab's 120 (Ga₅₁N₅₁H₁₈), in a periodic cell of 11.01 by 11.01 Å at 120° (1.05 nm²) that is 27.5 Å high.", "dft": "Plane-wave PAW DFT in our DFT code, with a cutoff of 510 eV (around which the plane waves fade out), a 2×2 mesh of k-points shifted from Γ by 0.5 and 0.5 of a step, Gaussian smearing of 0.02 eV and a dipole correction. Each gas is one molecule in a box, at the same cutoff. Structures were converged on r²SCAN+rVV10's own forces, to 0.03 eV/Å unless a doubt says otherwise, by our optimiser, in which a learned potential only chooses the next point. Each energy is then a single point with a search for lower electronic states, magnetic ones included. The values in HSE06-D3(BJ), rev-vdW-DF2 and RPBE are such single points on r²SCAN+rVV10's structures, and not those methods' own minima or saddles. RPBE has no dispersion term, so can put a state that dispersion binds, as it does a large adsorbed molecule, far too high. The values on a finer k-mesh are single points on the same structures. VASP 6.6.1 repeated r²SCAN+rVV10's single points, with its own PAW datasets and a cutoff of 600 eV.", "search": "Paths were searched with the potential PET-MAD (PET-MAD-S 1.6, learned from r²SCAN without spin), with D3(BJ) added. From 2 choices of reacting atoms it relaxed 98 poses with the bonds half made, tried to climb from 10 of them to saddles, and drove the bonds from 10 other starts, and found 12 paths, repeats included. The choices were of these sorts: CH₃ goes to the Ga adatom and H to the N rest atom; CH₃ goes to the N rest atom and H to the Ga adatom. 3 of the lowest paths were then tried in DFT. The record gives one that runs downhill from the gas if there is one, and otherwise the lowest, preferring those without side reactions. Each saddle has a negative curvature in DFT, and was followed down on both sides. A lower path, or another reaction altogether, may exist. Any barrier between the gas and the path's start wasn't searched for in DFT.", "zero_point_terms": "They are harmonic, from the vibrations of 13 atoms at and around the reacting bonds, with all the others held. Each is for r²SCAN+rVV10's own states, and needn't suit a method whose value is between others.", "warnings": "The optimiser's points go through the program's interface for dynamics, which can warn of a trajectory's energy whenever the search jumps to an unrelated structure. A real change of electronic state at a given structure shows against its single point, and is then listed as a doubt."}, "known_errors": ["This sort of step missed our check against measurements. Against 3 measured activation energies of hydrides' and HCl's sticking on Si(001) and Ge(001), with zero-point terms added and the lowest of our mechanisms for each, r²SCAN+rVV10 was off by 0.33 eV on average (98% of their mean size), and too low in each. On the same structures the error was 0.26 eV (77%) in HSE06-D3(BJ), 0.21 eV (62%) in rev-vdW-DF2, 0.19 eV (57%) in RPBE. An apparent activation energy of sticking is only a rough measure of the saddle's energy from the gas.", "In 94 random steps of this kind, a second search with two to four times the tries found a path more than 0.1 eV lower, or one with no barrier, in 6, where barriers averaged 1.0 eV. Six slower ones hadn't ended, and neither search can find a mechanism that wasn't among its routes.", "On our structures, mostly of non-metals, VASP's single points repeated 133 of r²SCAN+rVV10's barriers to 0.008 eV on average (1% of their mean size), and 159 reaction energies to 0.012 eV (1%). A finer k-mesh moved such values by under 0.01 eV on average (under 1%), and by 0.17 eV at most.", "Energies are electronic ones, extrapolated to no smearing, with no zero-point, thermal or entropy terms and no spin–orbit coupling. They hold for this slab and coverage, and the slab's size wasn't varied for this case."], "reacting_bonds": {"site_and_mechanism": "CH₃ goes to the Ga adatom and H to the N rest atom", "bonds_to_form": ["C121–Ga119", "H122–N4"], "bonds_to_break": ["C121–H122"]}, "outcome": "One saddle was found on the path.", "values": [{"quantity": "barrier", "definition": "The energy of the saddle less that of the path's start.", "eV": {"r²SCAN+rVV10": 0.99, "HSE06-D3(BJ)": 0.98, "rev-vdW-DF2": 0.96, "RPBE": 1.15, "r²SCAN+rVV10 on a finer k-mesh": 0.99, "r²SCAN+rVV10 in VASP": 0.97}, "agreement": "The slab's 3 methods with dispersion span 0.03 eV, or 3% of r²SCAN+rVV10's value.", "zero_point_term_to_add_eV": {"r²SCAN+rVV10": -0.13}}, {"quantity": "saddle's energy from the gas", "definition": "The energy of the saddle less that of the reactants apart. It's negative where the saddle lies below the gas's level.", "eV": {"r²SCAN+rVV10": 0.79, "HSE06-D3(BJ)": 0.74, "rev-vdW-DF2": 0.83, "RPBE": 1.23, "r²SCAN+rVV10 on a finer k-mesh": 0.79, "r²SCAN+rVV10 in VASP": 0.77}, "agreement": "The slab's 3 methods with dispersion agree on the sign, and span 0.09 eV, or 11% of r²SCAN+rVV10's value. RPBE, without dispersion, has the same sign as r²SCAN+rVV10.", "zero_point_term_to_add_eV": {"r²SCAN+rVV10": -0.1}}, {"quantity": "reverse barrier", "definition": "The energy of the saddle less that of the path's end.", "eV": {"r²SCAN+rVV10": 3.34, "HSE06-D3(BJ)": 3.5, "rev-vdW-DF2": 3.15, "RPBE": 3.35, "r²SCAN+rVV10 on a finer k-mesh": 3.34, "r²SCAN+rVV10 in VASP": 3.34}, "agreement": "The slab's 3 methods with dispersion span 0.35 eV, or 10% of r²SCAN+rVV10's value.", "zero_point_term_to_add_eV": {"r²SCAN+rVV10": -0.18}}, {"quantity": "largest rise", "definition": "Each method's own largest rise from one state to a later one, between the reactants and the products, among the states that it calculated. In r²SCAN+rVV10 it's from the path's start to the saddle.", "eV": {"r²SCAN+rVV10": 0.99, "HSE06-D3(BJ)": 0.98, "rev-vdW-DF2": 0.96, "RPBE": 1.23, "r²SCAN+rVV10 on a finer k-mesh": 0.99, "r²SCAN+rVV10 in VASP": 0.97}, "agreement": "The slab's 3 methods with dispersion span 0.03 eV, or 3% of r²SCAN+rVV10's value.", "zero_point_term_to_add_eV": {"r²SCAN+rVV10": -0.13}}, {"quantity": "adsorption energy", "definition": "The energy of the path's start less that of the reactants apart. It's negative where the gas binds, before it reacts. Only places near the reacting sites were searched.", "eV": {"r²SCAN+rVV10": -0.19, "HSE06-D3(BJ)": -0.24, "rev-vdW-DF2": -0.13, "RPBE": 0.09, "r²SCAN+rVV10 on a finer k-mesh": -0.19, "r²SCAN+rVV10 in VASP": -0.2}, "agreement": "The slab's 3 methods with dispersion agree on the sign, and span 0.11 eV, or 58% of r²SCAN+rVV10's value. RPBE, without dispersion, has the opposite sign to r²SCAN+rVV10.", "zero_point_term_to_add_eV": {"r²SCAN+rVV10": 0.03}}, {"quantity": "reaction energy", "definition": "The energy of the path's end less that of the reactants apart. It's negative where the step releases energy. The product is the minimum in which this path ends, and may not be the lowest.", "eV": {"r²SCAN+rVV10": -2.55, "HSE06-D3(BJ)": -2.76, "rev-vdW-DF2": -2.32, "RPBE": -2.11, "r²SCAN+rVV10 on a finer k-mesh": -2.55, "r²SCAN+rVV10 in VASP": -2.57}, "agreement": "The slab's 3 methods with dispersion agree on the sign, and span 0.44 eV, or 17% of r²SCAN+rVV10's value. RPBE, without dispersion, has the same sign as r²SCAN+rVV10.", "zero_point_term_to_add_eV": {"r²SCAN+rVV10": 0.08}}], "rate_constants": {"about": "log₁₀ of rates in s⁻¹ over one saddle at one site, by harmonic transition-state theory. Each takes its method's energies, and r²SCAN+rVV10's quantum vibrations of the atoms that the zero-point terms cover, with those under 50 cm⁻¹ raised to that. The spread is that of the methods with dispersion. It isn't the whole error, since tunnelling, other paths, anharmonic motion and the other atoms' entropy are left out. None is given where a barrier is too low for the theory, or from a molecule that the method binds by under 3kT. They haven't been checked against measurements, and aren't rates of growth or etching.", "tables": [{"of": "From the gas over the saddle. It's for a free site and an ideal gas at 1 Torr, and holds while adsorbed molecules mostly desorb again. None is given where they would mostly fill the site.", "rates": [{"celsius": 700, "log10_per_second": {"r²SCAN+rVV10": -0.4, "HSE06-D3(BJ)": -0.1, "rev-vdW-DF2": -0.6, "RPBE": -2.7}, "spread_in_decades": 0.5}, {"celsius": 900, "log10_per_second": {"r²SCAN+rVV10": 0.3, "HSE06-D3(BJ)": 0.6, "rev-vdW-DF2": 0.2, "RPBE": -1.6}, "spread_in_decades": 0.4}, {"celsius": 1100, "log10_per_second": {"r²SCAN+rVV10": 0.9, "HSE06-D3(BJ)": 1.1, "rev-vdW-DF2": 0.8, "RPBE": -0.7}, "spread_in_decades": 0.3}]}, {"of": "Backwards from the path's end over the saddle.", "rates": [{"celsius": 700, "log10_per_second": {"r²SCAN+rVV10": -3.9, "HSE06-D3(BJ)": -4.7, "rev-vdW-DF2": -2.9, "RPBE": -3.9}, "spread_in_decades": 1.8}, {"celsius": 900, "log10_per_second": {"r²SCAN+rVV10": -1.1, "HSE06-D3(BJ)": -1.7, "rev-vdW-DF2": -0.2, "RPBE": -1.1}, "spread_in_decades": 1.5}, {"celsius": 1100, "log10_per_second": {"r²SCAN+rVV10": 1.0, "HSE06-D3(BJ)": 0.4, "rev-vdW-DF2": 1.7, "RPBE": 1.0}, "spread_in_decades": 1.3}]}]}, "states": {"about": "All of these are r²SCAN+rVV10's, unless a key names another method. An atom's number is its place in the cell, and a bonded neighbour is any atom within about 1.3 times the sum of the covalent radii, which at a saddle can be a mere contact. Energies count from the surface before the step, with any arriving gas far away. An imaginary wavenumber is from DFT's curvature along a direction that the optimiser's model gave, so its size is a lower limit. Stiff vibrations are the harmonic ones above 1300 cm⁻¹, of the atoms around the reacting bonds alone. A slab's gap and edges are those of the whole thin slab at its k-points, surface states and underside included, so they aren't the material's own. Those points omit Γ, so they can overstate even the slab's gap, and serve only to compare states. Where a molecule has no bound empty level, its LUMO is a state of its box. The dipole is the whole cell's, and is positive where its positive end is on top.", "in_order": [{"state": "the surface before the step", "is": "a minimum", "bonded_neighbours_Å": {"N4": "Ga16 1.85, Ga13 1.85, Ga18 1.85", "Ga119": "N5 1.95, N8 1.95, N10 1.95"}, "bader_charges_e": {"N4": -1.61, "Ga119": 1.39}, "gap_eV": {"r²SCAN+rVV10": 1.23, "HSE06-D3(BJ)": 1.93}, "band_edges_from_the_vacuum_eV": {"r²SCAN+rVV10": {"highest_filled": -5.01, "lowest_empty": -3.78}, "HSE06-D3(BJ)": {"highest_filled": -5.23, "lowest_empty": -3.3}}, "dipole_e_Å": -0.21}, {"state": "the arriving gas", "is": "a molecule of CH₄", "lengths_Å": {"C121–H122": 1.09}, "bonded_neighbours_Å": {"C121": "H123 1.09, H125 1.09, H124 1.09, H122 1.09", "H122": "C121 1.09"}, "bader_charges_e": {"C121": 0.02, "H122": 0.0}, "homo_lumo_gap_eV": {"r²SCAN+rVV10": 9.74, "HSE06-D3(BJ)": 10.18}}, {"state": "the path's start", "is": "a minimum", "energy_eV": -0.19, "lengths_Å": {"C121–Ga119": 3.0, "H122–N4": 2.82, "C121–H122": 1.09}, "stiff_vibrations_per_cm": [1318, 1348, 1544, 1544, 2944, 3063, 3124, 3154], "bonded_neighbours_Å": {"N4": "Ga13 1.85, Ga16 1.85, Ga18 1.85", "Ga119": "N8 1.95, N5 1.95, N10 1.96", "C121": "H125 1.09, H124 1.09, H122 1.09, H123 1.10", "H122": "C121 1.09"}, "bader_charges_e": {"N4": -1.61, "Ga119": 1.46, "C121": -0.01, "H122": 0.05, "sum over the atoms from the gas": 0.01}, "gap_eV": {"r²SCAN+rVV10": 1.24, "HSE06-D3(BJ)": 1.94}, "dipole_e_Å": -0.07}, {"state": "the saddle", "is": "a saddle", "energy_eV": 0.79, "lengths_Å": {"C121–Ga119": 2.31, "H122–N4": 1.45, "C121–H122": 1.38}, "angles_deg": {"H122–C121–Ga119": 80, "C121–H122–N4": 175}, "imaginary_wavenumber_per_cm": 1449, "stiff_vibrations_per_cm": [1438, 1497, 1532, 2792, 3023, 3112], "bonded_neighbours_Å": {"N4": "Ga18 1.89, Ga16 1.90, Ga13 1.90", "Ga119": "N5 1.95, N8 1.95, N10 2.15, C121 2.31", "C121": "H125 1.09, H124 1.09, H123 1.12, H122 1.38, Ga119 2.31", "H122": "C121 1.38"}, "bader_charges_e": {"N4": -1.57, "Ga119": 1.51, "C121": -0.4, "H122": 0.38, "sum over the atoms from the gas": -0.01}, "gap_eV": {"r²SCAN+rVV10": 1.14, "HSE06-D3(BJ)": 1.87}, "dipole_e_Å": -0.1}, {"state": "the path's end", "is": "a minimum", "energy_eV": -2.55, "lengths_Å": {"C121–Ga119": 1.94, "H122–N4": 1.02, "C121–H122": 4.31}, "stiff_vibrations_per_cm": [1453, 1456, 3040, 3129, 3130, 3472], "bonded_neighbours_Å": {"N4": "H122 1.02, Ga16 1.92, Ga13 1.92, Ga18 1.95", "Ga119": "C121 1.94, N10 2.04, N5 2.09, N8 2.09", "C121": "H123 1.09, H124 1.09, H125 1.09, Ga119 1.94", "H122": "N4 1.02"}, "bader_charges_e": {"N4": -1.48, "Ga119": 1.52, "C121": -0.38, "H122": 0.37, "sum over the atoms from the gas": 0.01}, "gap_eV": {"r²SCAN+rVV10": 1.09, "HSE06-D3(BJ)": 1.81}, "dipole_e_Å": -0.22}]}, "structures": {"about": "Positions in Å of the reacting groups and the atoms that hold them, with the vacuum along +z. The slab is periodic in its plane, so two bonded atoms may be printed a cell apart. The minima and saddles are r²SCAN+rVV10's.", "the path's start": "N4 4.58 1.59 16.65; N5 1.90 3.28 16.72; N8 4.47 4.76 16.72; N10 1.90 6.24 16.73; Ga13 3.73 0.11 15.96; Ga16 6.30 1.59 15.96; Ga18 3.73 3.07 15.94; Ga119 2.76 4.75 17.66; C121 3.65 3.22 20.08; H122 3.90 2.77 19.12; H123 3.09 4.16 19.97; H124 3.03 2.54 20.66; H125 4.57 3.46 20.62", "the saddle": "N4 4.53 1.69 16.70; N5 1.90 3.25 16.63; N8 4.49 4.75 16.63; N10 1.94 6.17 16.81; Ga13 3.72 0.12 16.00; Ga16 6.29 1.60 16.00; Ga18 3.70 3.12 15.79; Ga119 2.91 4.49 17.74; C121 3.83 2.91 19.15; H122 4.14 2.36 17.92; H123 3.34 3.74 19.72; H124 3.30 2.04 19.54; H125 4.85 2.96 19.53", "the path's end": "N4 4.58 1.60 16.56; N5 1.91 3.29 16.76; N8 4.46 4.76 16.76; N10 1.90 6.23 16.75; Ga13 3.69 0.04 15.91; Ga16 6.38 1.59 15.91; Ga18 3.65 3.20 15.94; Ga119 2.73 4.80 17.94; C121 2.75 4.76 19.88; H122 4.58 1.60 17.58; H123 2.22 5.63 20.27; H124 2.26 3.85 20.24; H125 3.78 4.78 20.24"}, "run_times": ["relaxations with the learned potential PET-MAD and D3(BJ) (120 atoms): 26 s on 8 vCPUs (Intel Xeon).", "search for the step's paths with the learned potential PET-MAD and D3(BJ) (125 atoms): 2,782 s on 16 vCPUs (AMD EPYC).", "r²SCAN+rVV10 relaxation in our DFT code, with the learned potential PET-MAD choosing the steps, 2 runs (120 to 125 atoms): 55 to 99 s each on 16 vCPUs (AMD EPYC).", "r²SCAN+rVV10 single point in our DFT code, with a search for lower electronic states, 5 runs (120 to 125 atoms): 137 to 230 s each on 16 vCPUs (AMD EPYC, Intel Xeon).", "r²SCAN+rVV10 relaxation of a molecule in our DFT code, with the learned potential PET-MAD choosing the steps (5 atoms): 22 s on 8 vCPUs (AMD EPYC).", "r²SCAN+rVV10 single point of a molecule in our DFT code, with a search for lower electronic states, 2 runs (5 atoms): 26 to 30 s each on 8 vCPUs (AMD EPYC).", "r²SCAN+rVV10 search for saddles and their ends in our DFT code, with the learned potential PET-MAD choosing the steps (125 atoms): 1,988 s on 16 vCPUs (AMD EPYC 9755).", "rev-vdW-DF2 single point of a molecule in our DFT code, with a search for lower electronic states (5 atoms): 11 s on 8 vCPUs (AMD EPYC).", "RPBE single point of a molecule in our DFT code, with a search for lower electronic states (5 atoms): 8 s on 8 vCPUs (AMD EPYC).", "HSE06-D3(BJ) single point of a molecule in our DFT code, with a search for lower electronic states (5 atoms): 11 s on 8 vCPUs (AMD EPYC).", "rev-vdW-DF2 single point in our DFT code, with a search for lower electronic states (120 atoms): 91 s on 16 vCPUs (AMD EPYC).", "RPBE single point in our DFT code, with a search for lower electronic states (120 atoms): 56 s on 16 vCPUs (AMD EPYC).", "HSE06-D3(BJ) single point in our DFT code, with a search for lower electronic states (120 atoms): 28 s on one H200.", "r²SCAN+rVV10 single point in our DFT code, with a search for lower electronic states (120 atoms): 353 s on 32 vCPUs (AMD EPYC 9755).", "rev-vdW-DF2 single points on 3 structures in our DFT code, with a search for lower electronic states (125 atoms): 800 s on 16 vCPUs (Intel Xeon).", "RPBE single points on 3 structures in our DFT code, with a search for lower electronic states (125 atoms): 382 s on 16 vCPUs (Intel Xeon).", "HSE06-D3(BJ) single points on 3 structures in our DFT code, with a search for lower electronic states (125 atoms): 3,084 s on 16 vCPUs (AMD EPYC).", "r²SCAN+rVV10 single points on 3 structures in our DFT code, with a search for lower electronic states (125 atoms): 570 s on 32 vCPUs (AMD EPYC).", "r²SCAN+rVV10 force constants by finite differences in our DFT code, 4 runs (120 to 125 atoms): 1,306 to 4,209 s each on 16 vCPUs (AMD EPYC, AMD EPYC 9755, Intel Xeon).", "r²SCAN+rVV10 force constants by finite differences in our DFT code (5 atoms): 51 s on 8 vCPUs (AMD EPYC)."]}